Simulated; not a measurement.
{"formula": "Mg2Ga2Se3S2", "space_group": "P-3m1", "property": "spin–orbit splittings at the band edges", "method": {"name": "r²SCAN with spin–orbit coupling", "program": "dft", "known_error": "In our tests on 11 semiconductors with no atom heavier than tellurium, r²SCAN's split-off energies were typically 5% under the measured ones (in Carrier and Wei, arXiv:cond-mat/0403409), while its gaps are usually too narrow, and its spin splittings have had only one test against measurement (Sakano et al., arXiv:1205.3005)."}, "notes": ["The bands, and so the gap, were made self-consistent with spin–orbit coupling, with no atom moved.", "The crystal has an inversion, which with time reversal keeps every level twofold, so no band's spins are split.", "The remaining notes are on the crystal's structure and ground state.", "The gap in r²SCAN+rVV10 is typically 20 to 30% too narrow, by our tests."], "structure": {"cell": {"a": 3.82, "c": 15.666}, "sites": [["Mg", "2d", "1/3", "2/3", 0.1025], ["Ga", "2d", "1/3", "2/3", 0.6757], ["Se", "1a", 0, 0, 0], ["Se", "2d", "1/3", "2/3", 0.3948], ["S", "2d", "1/3", "2/3", 0.8153]], "relaxed_in": "r²SCAN+rVV10", "starting_structure": "a calculated one, made by putting other elements into a structure from the Materials Project or the Crystallography Open Database and relaxing it with the learned potential PET-OMat"}, "values": {"r²SCAN_gap_without_the_coupling_eV": 1.19, "r²SCAN_gap_with_the_coupling_eV": 1.06, "valence_top_at": "Γ", "conduction_bottom_at": "Γ", "valence_spin_splitting_meV": 0, "valence_spin_splitting_coefficient_α_eV_Å": 0, "conduction_spin_splitting_meV": 0, "conduction_spin_splitting_coefficient_α_eV_Å": 0}, "ground_state": {"method": "r²SCAN+rVV10", "program": "dft", "energy_above_hull_meV_per_atom": 4, "magnetic_order": "none"}, "notes_on_the_results": {"notes": ["Without the coupling, neither edge is a threefold level that lies clear of the other bands, so no split-off energy is given."]}, "run_times": {"this_property": ["r²SCAN single point, 2 runs (9 atoms): 8 s (72 k-points) and 9 s (225 k-points) on 4 vCPUs (AMD EPYC).", "r²SCAN single point with band energies, 2 runs (9 atoms, 72 k-points): 7 s (bands at 3 k-points) and 10 s (bands at 38 k-points) on 4 vCPUs (AMD EPYC).", "r²SCAN+SOC single point with band energies (9 atoms, 72 k-points, with a search for the band edges over many further k-points): 9 s on 16 vCPUs (AMD EPYC).", "Together these used 4.7 vCPU-minutes."]}}